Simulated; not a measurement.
{"subject": "Segregation of Au to the coincidence interface of Cu(111) with N-terminated TiN(111)", "series": ["Guests at the coincidence interface of Cu(111) with N-terminated TiN(111), in which the guest changes", "Au at the interfaces of Cu (fcc), in which the other material or the faces that meet changes"], "method": "Plane-wave PAW r²SCAN, at a cutoff of 510 eV, with no spin–orbit coupling, zero-point energy or entropy. The periodic cell has 147 sites and one guest for every 0.66 nm² of the interface, 8.8 Å from its images. Its size is fixed, and its second interface, whose atoms are held, is 14.0 Å away across the Cu. The learned potential PET-MAD proposed forms at the interface from 19 starts. r²SCAN relaxed 4 of those forms, mostly the likeliest to be lowest. The perfect crystal, in a cell of 108 sites, was searched likewise. The starts had the guest both on sites and in holes, and an atom that it replaces goes to the perfect crystal. A guest beside a vacancy wasn't tried, and a large one may lie lower there. Nor was it tried on the sites of the TiN or inside that, where it may lie lower. Relaxations ran to 0.015 eV/Å, looser than the program's default, on 6 k-points with a Gaussian smearing of 0.25 eV. Each energy is a single point on 36 k-points, at a smearing of 0.15 eV, with a search for lower electronic states, extrapolated to no smearing. In those the program solves a few k-points and interpolates to the rest, which isn't its default, and the search's trials take a coarser mesh. The other cells' meshes are about as dense. The other methods are such single points on r²SCAN's lowest structures, scaled to their own volume of Cu: PBEsol (480 eV, lengths × 0.9964) and RPBE (480 eV, lengths × 1.0269). Neighbours are an element's atoms up to 1.25 times as far as its nearest. A segregation energy is a form's energy less that of the guest's lowest form in the perfect crystal, so a negative one means that the interface binds it. Whether the guest would dissolve or precipitate isn't tested.", "known_errors": "In our tests on 6 cases at interfaces, twice the area moved the lowest segregation energy by 0.04 eV on average (8% of the mean size, and at most 0.11 eV), and the change in the work of separation by 0.07 eV on average (8% of the mean size, and at most 0.18 eV). Harder searches on other potentials found a form over 0.05 eV lower, in the bulk or at the interface, in none of 20 random cases, and on the faces in 4 of 20. None of those tests had a compound wire or SiO2. ", "lab_check": "Too few measurements could be compared to pass or fail our segregation energies at interfaces. Against the only one, a loosely measured enthalpy at Al's interface with Al₂O₃, r²SCAN bound the guest too weakly, by 57% of the measured size.", "clean_interface": {"method": "r²SCAN", "surface_cells_of_wire_and_partner": [4, 3], "angle_between_their_shortest_lattice_vectors_deg": 30.0, "wire_strain_percent": 0, "partner_principal_strains_percent": [-2.4, -2.4], "wire_thickness_A": 14.0, "partner_thickness_A": 8.9, "wire_atoms_in_a_full_layer": 12, "wire_atoms_added_at_the_interface": 0, "wires_outer_layers": [{"atoms": 12, "spacing_from_the_partners_first_layer_A": 1.69}], "pairs_across_the_interface": {"Cu-N": {"shortest_A": 1.9, "within_2.44_A": {"pairs_per_nm2": 31.6, "mean_A": 2.13}}, "Cu-Ti": {"shortest_A": 2.81, "within_3.5_A": {"pairs_per_nm2": 27.1, "mean_A": 3.06}}}, "work_of_separation_J_m2": 2.07, "work_of_parting_one_layer_within_the_wire_J_m2": 3.47, "found_by": "learned potentials' searches over translations and the number of the wire's atoms, with the lowest forms relaxed in r²SCAN. The orientation and termination were chosen, and the interface was kept sharp."}, "in_the_perfect_crystal": [{"form": "in place of Cu", "r²SCAN": {"site_without_the_guest": {"neighbours": "12 Cu at a mean 2.53 Å", "Voronoi_volume_A3": 11.4}, "guest_to_neighbours_A": {"Cu": [2.6, 2.6, 2.6, 2.6, 2.6, 2.6, 2.6, 2.6, 2.6, 2.6, 2.6, 2.6]}, "guest_Voronoi_volume_A3": 12.4, "largest_move_of_the_host_A": 0.07, "guest_Bader_charge_e": -0.59}}], "at_the_interface": [{"form": "in place of Cu, 2.9 Å from the plane (the roomiest site)", "such_places_per_nm2": 4.52, "r²SCAN": {"site_without_the_guest": {"neighbours": "12 Cu at a mean 2.53 Å", "Voronoi_volume_A3": 11.5}, "guest_to_neighbours_A": {"Cu": [2.59, 2.59, 2.59, 2.59, 2.59, 2.59, 2.59, 2.59, 2.59, 2.63, 2.63, 2.63]}, "guest_Voronoi_volume_A3": 12.4, "largest_move_of_the_host_A": 0.1, "guest_Bader_charge_e": -0.58, "segregation_energy_eV": 0.01}}, {"form": "in place of Cu, 2.9 Å from the plane", "such_places_per_nm2": 13.55, "r²SCAN": {"site_without_the_guest": {"neighbours": "12 Cu at a mean 2.52 Å", "Voronoi_volume_A3": 11.4}, "guest_to_neighbours_A": {"Cu": [2.52, 2.57, 2.57, 2.58, 2.59, 2.6, 2.6, 2.6, 2.61, 2.61, 2.62, 2.63]}, "guest_Voronoi_volume_A3": 12.3, "largest_move_of_the_host_A": 0.08, "guest_Bader_charge_e": -0.58, "segregation_energy_eV": 0.08}}, {"form": "in place of Cu, 1.0 Å from the plane (the tightest site)", "such_places_per_nm2": 4.52, "r²SCAN": {"site_without_the_guest": {"neighbours": "1 N at a mean 1.90 Å and 9 Cu at a mean 2.50 Å", "Voronoi_volume_A3": 10.6}, "guest_to_neighbours_A": {"N": [2.09], "Cu": [2.49, 2.49, 2.49, 2.58, 2.58, 2.58, 2.61, 2.61, 2.61]}, "guest_Voronoi_volume_A3": 11.7, "largest_move_of_the_host_A": 0.14, "guest_Bader_charge_e": -0.31, "segregation_energy_eV": 0.6}}, {"form": "in place of Cu, 0.8 Å from the plane", "such_places_per_nm2": 13.55, "r²SCAN": {"site_without_the_guest": {"neighbours": "2 N at a mean 2.17 Å, 9 Cu at a mean 2.53 Å and 3 Ti at a mean 3.28 Å", "Voronoi_volume_A3": 10.9}, "guest_to_neighbours_A": {"N": [2.45, 2.45], "Cu": [2.5, 2.5, 2.52, 2.55, 2.59, 2.59, 2.59, 2.6, 2.61], "Ti": [3.04, 3.74, 3.75]}, "guest_Voronoi_volume_A3": 12.1, "largest_move_of_the_host_A": 0.19, "guest_Bader_charge_e": -0.27, "segregation_energy_eV": 0.78}}], "lowest_form": {"segregation_energy_eV": {"r²SCAN": 0.01, "PBEsol": -0.03, "RPBE": -0.05}, "agreement": "In r²SCAN, PBEsol and RPBE the value is within 0.05 eV of zero."}, "cohesion": {"method": "The cell is parted between its two materials by 13 Å of vacuum, with a dipole correction, and relaxed. The change in the work of separation is the guest's energy on the faces less that in its lowest form at the interface (Rice and Wang's measure), so a positive one strengthens it and a negative one embrittles it. This is ideal brittle parting, with no plasticity, and it matters only as far as the guest gathers there. r²SCAN relaxed 6 forms on the faces, all but one from the potential. The two materials stay joined at the cell's second interface.", "lab_check": "This sort missed its lab check, of the sign of a guest's effect on adhesion. With the guest in the lowest form that counted on either face, r²SCAN (in some cases r²SCAN+rVV10) had the right sign in 12 of 13 cases where it lowers a measured adhesion, and in 6 of 11 where it raises one (3 of 11 before we found values on oxides' faces unsound, and stopped counting them). With the guest kept on the wire's face those were 9 of 13 and 9 of 11. Most of the measurements are loose, and a bare face can be far more reactive than a real one.", "with_the_guest_on_the_face_of_the_wire": {"form": "in place of Cu, 0.2 Å beyond the outermost plane of the face of Cu", "r²SCAN": {"site_without_the_guest": {"neighbours": "9 Cu at a mean 2.52 Å"}, "guest_to_neighbours_A": {"Cu": [2.59, 2.59, 2.59, 2.59, 2.59, 2.59, 2.7, 2.7, 2.7]}, "largest_move_of_the_host_A": 0.07, "guest_Bader_charge_e": -0.53, "change_in_work_function_eV": 0.05, "segregation_energy_eV": -0.63}, "change_in_work_of_separation_eV_per_guest": {"r²SCAN": -0.64, "PBEsol": -0.54, "RPBE": -0.47}, "at_this_coverage": {"r²SCAN": {"J_m2": -0.15, "percent_of_the_clean_work": -7.5}}, "agreement": "The methods agree on the sign. In r²SCAN, PBEsol and RPBE it lowers the work of separation of the interface. They span 0.17 eV, or 27% of the largest."}, "with_the_guest_on_the_face_of_the_other_material": {"form": "added, 2.0 Å beyond the outermost plane of the face of TiN", "r²SCAN": {"guest_to_neighbours_A": {"N": [1.96]}, "largest_move_of_the_host_A": 0.07, "guest_Bader_charge_e": 0.46, "change_in_work_function_eV": -2.1, "segregation_energy_eV": 1.53}, "change_in_work_of_separation_eV_per_guest": {"r²SCAN": 1.52, "RPBE": 1.35}, "at_this_coverage": {"r²SCAN": {"J_m2": 0.37, "percent_of_the_clean_work": 17.7}}}}, "structure": {"about": "The lowest form at the interface, relaxed in r²SCAN, in Å, from the guest outwards. The interface is normal to z.", "cell": [[7.585, 4.379, 0.0], [-7.585, 4.379, 0.0], [0.0, 0.0, 22.909]], "atoms": "Au 0.00 0.00 0.00; Cu -1.28 2.24 -0.08; Cu 2.58 -0.01 -0.08; Cu -1.30 -2.23 -0.08; Cu 0.02 1.50 2.11; Cu 1.29 -0.77 2.11; Cu -1.31 -0.74 2.11; Cu 1.28 2.25 -0.07; Cu -2.59 -0.02 -0.07; Cu 1.31 -2.24 -0.07; Cu 1.29 0.74 -2.17; Cu -1.29 0.74 -2.17; Cu 0.00 -1.49 -2.17; Cu 2.53 1.46 1.88; Cu -2.53 1.46 1.88; Cu 0.00 -2.92 1.88; Cu 0.00 2.92 -2.15; Cu -2.53 -1.46 -2.15; Cu 2.53 -1.46 -2.15; N 0.00 0.00 3.66; Cu 3.80 -0.72 2.02; Cu -0.01 4.37 -0.08; Cu 3.79 -2.18 -0.08; Cu 3.80 2.19 -0.08; Cu -3.82 -0.76 2.02; Cu -3.80 0.73 -2.14; Cu 3.80 0.73 -2.14; Cu 0.00 1.46 -4.21; Cu 1.26 -0.73 -4.21; Cu -1.27 -0.73 -4.21; N 0.00 2.92 3.64; N -2.53 -1.46 3.64; N 2.53 -1.47 3.64; N -2.53 1.45 3.78; N 2.53 1.46 3.77; N 0.00 -2.92 3.78; Ti 0.84 1.46 4.74; Ti -1.68 0.00 4.74; Ti 0.84 -1.46 4.74; Cu 5.06 0.00 -0.04; Cu -5.06 0.00 -0.04; Cu 2.53 1.46 -4.21; Cu -2.54 1.46 -4.21; Cu 0.00 -2.93 -4.21; Cu -5.02 1.45 2.02; Cu 5.07 1.45 2.02; Cu -5.05 -1.45 -2.14; Cu 5.05 -1.45 -2.14; Cu 1.26 3.64 -4.20; Cu -1.27 3.64 -4.20; Cu 3.79 -0.73 -4.20; Cu 2.52 -2.92 -4.20; Cu -3.79 -0.73 -4.20; Cu -2.53 -2.92 -4.20; Ti -1.68 2.92 4.72; Ti 3.38 -0.01 4.72; Ti -1.69 -2.92 4.72; N -5.05 0.00 3.64; N 5.06 0.00 3.64; Cu 0.00 0.00 -6.25; N -0.84 1.46 6.05; N 1.69 0.00 6.05; N -0.84 -1.46 6.05; Ti -4.21 -1.46 4.72; Ti -4.22 1.46 4.72; Cu 6.30 -0.73 2.02; Cu -6.33 -0.69 2.02; Cu 6.32 0.72 -2.14; Cu -6.32 0.72 -2.14; Cu 2.52 -0.01 -6.27; Cu 1.26 2.19 -6.27; Cu -1.26 2.19 -6.27; Cu -1.27 -2.19 -6.27; Cu -2.53 -0.01 -6.27; Cu 1.26 -2.19 -6.27; N 1.69 2.92 6.04; N -3.37 0.00 6.04; N 1.69 -2.92 6.04; Ti 0.00 0.00 7.27; N 4.21 -1.46 6.04; N 4.22 1.46 6.04; Cu 0.00 4.37 -6.26; Cu 3.78 -2.19 -6.26; Cu -3.79 -2.19 -6.27; Ti 0.00 2.92 7.27; Ti 2.53 1.46 7.27; Ti 2.53 -1.46 7.27; Ti -2.53 1.46 7.27; Ti -2.53 -1.46 7.27; Ti 0.00 -2.92 7.27; Cu 5.05 0.00 -6.25; Cu -5.06 0.00 -6.25; Ti -6.74 -0.01 4.72; Cu 1.25 0.73 -8.31; Cu -1.26 0.72 -8.31; Cu 0.00 -1.45 -8.31; N 0.84 1.46 8.50; N -1.69 0.00 8.50; N 0.84 -1.46 8.50; Cu 0.00 2.92 -8.36; Cu 2.52 -1.46 -8.36; Ti 5.06 0.00 7.27; Cu -2.53 -1.46 -8.36; Ti -5.06 0.00 7.27; N 6.74 0.00 6.04; N 3.37 0.00 8.50; N -1.69 2.92 8.50; N -1.69 -2.92 8.50; Cu 3.80 0.72 -8.31; Cu -3.81 0.73 -8.31; N -4.21 -1.46 8.50; N -4.22 1.46 8.50; Cu -5.05 -1.45 -8.31; Cu 5.06 -1.45 -8.31; Ti 1.68 -0.01 9.82; Ti -0.84 1.46 9.82; Ti -0.85 -1.46 9.82; Ti 1.68 2.92 9.82; Ti 1.69 -2.92 9.82; Ti -3.38 -0.01 9.82; Cu 6.30 0.73 -8.31; Cu -6.32 0.72 -8.31; Cu -0.03 1.46 -10.40; Cu 1.28 -0.71 -10.40; Cu -1.26 -0.75 -10.40; Cu 2.53 1.46 -10.25; Cu -2.53 1.46 -10.25; Cu 0.00 -2.92 -10.25; Ti 4.21 -1.46 9.82; Ti 4.22 1.46 9.82; N -6.74 0.00 8.50; N 0.00 0.00 10.90; Cu 1.27 3.63 -10.40; Cu 2.50 -2.92 -10.40; Cu -3.78 -0.71 -10.40; Cu 3.80 -0.75 -10.40; N 2.53 1.46 10.76; N -2.53 1.46 10.76; N 0.00 -2.92 10.76; N 0.00 2.92 10.89; N 2.53 -1.46 10.89; N -2.53 -1.46 10.89; Cu 5.03 1.46 -10.40; Ti 6.74 -0.01 9.82; N 5.05 0.00 10.90; N -5.06 0.00 10.90; Cu 6.33 -0.71 -10.40"}, "run_times": ["relaxations with the learned potential PET-MAD, which propose the guest's sites, 3 runs (108 to 147 atoms): 130 to 357 s each on 16 vCPUs (AMD EPYC, Intel Xeon).", "r²SCAN relaxation, 10 runs (108 to 147 atoms): 95 to 1,393 s each on 8 vCPUs (AMD EPYC, Intel Xeon).", "r²SCAN single point, with a search for lower electronic states, in the DFT code (108 atoms): 36 s on one H200.", "r²SCAN single point, with a search for lower electronic states, in the DFT code, 5 runs (108 to 147 atoms): 665 to 1,379 s each on 16 vCPUs (AMD EPYC, Intel Xeon).", "PBEsol stresses of the perfect crystal, for its lattice, in the DFT code (1 atoms): 4 s on 16 vCPUs (AMD EPYC).", "PBEsol single point, with a search for lower electronic states, in the DFT code, 2 runs (108 to 147 atoms): 638 to 1,620 s each on 16 vCPUs (Intel Xeon).", "PBEsol single point, with a search for lower electronic states, in the DFT code, 2 runs (108 to 147 atoms): 22 to 31 s each on one H200.", "RPBE stresses of the perfect crystal, for its lattice, in the DFT code (1 atoms): 5 s on 16 vCPUs (AMD EPYC).", "RPBE single point, with a search for lower electronic states, in the DFT code, 2 runs (108 to 147 atoms): 343 to 784 s each on 16 vCPUs (AMD EPYC 9755, Intel Xeon).", "RPBE single point, with a search for lower electronic states, in the DFT code, 4 runs (108 to 148 atoms): 30 to 38 s each on one H100.", "r²SCAN single point, with a search for lower electronic states, in the DFT code, 5 runs (147 to 148 atoms): 46 to 84 s each on one H100.", "RPBE single point, with a search for lower electronic states, in the DFT code, 2 runs (147 atoms): 29 to 37 s each on one H200.", "r²SCAN relaxation, 9 runs (147 to 148 atoms): 17 to 45 s each on one H100.", "PBEsol single point, with a search for lower electronic states, in the DFT code, 4 runs (147 to 148 atoms): 36 to 39 s each on one H100."]}